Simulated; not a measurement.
{"formula": "RhCu2", "space_group": "P-3m1", "property": "magnetocrystalline anisotropy and orbital moments", "method": {"name": "r²SCAN with spin–orbit coupling, in the projected form, by second variation, summed by tetrahedra", "program": "dft", "known_error": "On 20 ferromagnetic metals in our tests, given their measured structures and orders, it had the measured easy direction for 16 and the anisotropy constant within a factor of two for 10, but another order can reverse its sign. r²SCAN has no unique form for spins that can tilt. On 60 random magnets with small cells, in the DFT code but with smearing, older PAW data and coarser k-meshes, the spin–orbit part in its multicollinear form, which we trust less, differed from the projected form's by a median of 21%, and had the other sign for 6. In the projected form, second variation came within 10% of self-consistent runs for 56 of the 58 of those that had both."}, "notes": ["The anisotropy is for 0 K, and includes the dipolar energy. We haven't tested the orbital moments against measurements."], "caution": "The crystal's structure or ground state is in some doubt; see the notes after the results.", "structure": {"cell": {"a": 2.617, "c": 6.279}, "sites": [["Rh", "1a", 0, 0, 0], ["Cu", "2d", "1/3", "2/3", 0.3408]], "relaxed_in": "r²SCAN", "starting_structure": "a calculated one from the Alexandria database"}, "values": {"anisotropy_constant_MJ_per_m3": -0.71, "anisotropy_energy_meV_per_magnetic_atom": -0.17, "easy_plane_at_right_angles_to": "c", "direction_is_clear_of_the_k_point_error": true, "orbital_moments_μB": {"spins along c": {"Rh": 0.01}, "spins along a": {"Rh": 0.048}}}, "ground_state": {"method": "r²SCAN", "program": "dft", "energy_above_hull_meV_per_atom": 34, "magnetic_order": "antiferromagnetic", "kind_of_order_is_decided_in_this_method": false}, "notes_on_the_results": {"notes": ["In the calculated order, spins are parallel out to 5.23 Å, and opposed in all of the Rh–Rh pairs at 6.28 Å and in all at 6.80 Å. The real crystal's pattern can be another.", "Spin–orbit coupling is added to the collinear state by second variation. In r²SCAN the spin moments within atomic spheres are Rh ±0.28 μB.", "The spins lie in the plane at right angles to c. Along c they cost 0.166 meV per magnetic atom more, so K = −0.71 MJ/m³, to within about 0.10 from the k-points and how they are summed.", "In meV per magnetic atom, the energy along a less that along c is made of −0.134 from spin–orbit coupling in second variation with smearing, −0.030 from removing the smearing and −0.002 from the dipolar fields between the atoms (without a sample's shape). Half the change in each element's spin–orbit energy is Rh −0.138, Cu +0.011. That splits what two elements cause together equally between them, and would add up to the first part if second order were exact.", "Orbital moments are means over a site's atoms, projected on orthogonalised (Löwdin) atomic orbitals, in second variation, and positive where parallel to the atom's spin.", "The dipolar part is summed over the spin density of the run without spin–orbit coupling. It leaves out each atom's field on itself, taking an atom to be all the points that lie nearest to it.", "In its projected form, r²SCAN sees the spin density only along the direction that is being tested, so a tilt of the spins away from that direction has no exchange field.", "The finest k-mesh has 15,552 points. The directions' energies are summed on it by tetrahedra, which have no smearing but converge more slowly with the k-mesh. The density, the spin and orbital moments and the elements' shares have a Gaussian smearing of 0.1 eV. The PAW data and the cutoff, of 495 eV, are the defaults of the DFT code.", "The remaining notes are on the crystal's structure and ground state.", "The magnetic order is undecided, since the lowest states are too close to rank with confidence. DFT often gives a metal weak moments that the real one lacks, so this one's may not be real."]}, "run_times": {"this_property": ["r²SCAN single point (6 atoms, 576 k-points, spin-polarised): 17 s on 4 vCPUs (Intel Xeon).", "NumPy and SciPy, dipolar sum over the spin density: 3 s on 4 vCPUs (Intel Xeon).", "r²SCAN single point with force-theorem magnetic anisotropy, continued from the converged state, 2 runs (6 atoms, 576 k-points, spin-polarised): 3.9 min (4,608-point k-mesh for the non-self-consistent bands) and 11 min (15,552-point k-mesh for the non-self-consistent bands) on 4 vCPUs (Intel Xeon).", "Together these used 60 vCPU-minutes."]}}